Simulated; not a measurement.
{"formula": "CdBeTe2", "space_group": "I-42d", "property": "point defect", "of": {"defect": "Be vacancy"}, "method": {"name": "HSE06 supercell at one k-point, with the atoms held where r²SCAN+rVV10 left them after a search in PBEsol, and corrected for its size", "program": "VASP 6.6.1, with our DFT code for the band gap and the permittivities, and pydefect 0.10.1 for the correction"}, "notes": ["Charges from +4 to −2 were calculated, in a supercell of 48 atoms whose images lie 11.4 Å apart. There, at one mean-value k-point, away from Γ, VASP relaxed 35 defect structures with PBEsol, and then, with r²SCAN+rVV10, the best at each charge that the defect held. A relaxation stops, often at its first step in the second functional, once it is predicted to gain under 4 meV more in the first or 8 meV in the second, and that gain is counted. One that runs out of steps may have up to 50 meV left. The size correction (after Kumagai and Oba) uses a static permittivity of 9.6 to 10.0 by axis.", "Each charge's spin was chosen at a k-point that splits degenerate levels, and in PBEsol unless another came close there, so a higher one may be the true one. Only the nearest neighbours are listed, so longer bonds may be left out.", "The remaining notes are on the crystal's structure and ground state.", "The gap in r²SCAN+rVV10 is typically 20 to 30% too narrow, by our tests.", "With spin–orbit coupling a gap in r²SCAN+rVV10 is usually too narrow, so it needn't be nearer the real one than the gap without."], "caution": "Some of these results are doubtful; see the notes after them.", "values": {"host_band_gap_eV": 2.73, "stable_charges": null, "transition_levels": [{"charges": "+2/+1", "above_valence_band_eV": null, "below_conduction_band_eV": null}, {"charges": "+1/0", "above_valence_band_eV": null, "below_conduction_band_eV": null}, {"charges": "0/-1", "above_valence_band_eV": null, "below_conduction_band_eV": null}, {"charges": "-1/-2", "above_valence_band_eV": 0.77, "below_conduction_band_eV": 1.97}]}, "structure": {"cell": {"a": 6.141, "c": 11.774}, "sites": [["Cd", "4a", 0, 0, 0], ["Be", "4b", 0, 0, 0.5], ["Te", "8d", 0.3002, 0.25, 0.125]], "relaxed_in": "r²SCAN+rVV10", "starting_structure": "a calculated one from the Alexandria database"}, "ground_state": {"method": "r²SCAN+rVV10", "program": "our DFT code", "energy_above_hull_meV_per_atom": 18, "magnetic_order": "none"}, "notes_on_the_results": {"notes": ["VASP then ran HSE06 on six of the defect's structures and on the perfect cell, with the atoms held. Those are the states that were stable in r²SCAN or might become so, and the hybrid hasn't tested any other charge. The valence-band top is the perfect cell's highest level, moved by r²SCAN's step from its k-point to the true top, and the gap of 2.7 eV is HSE06's by our DFT code. These values leave out spin–orbit coupling, which narrows the ground state's gap by 0.26 eV.", "A carrier is widely spread in the hybrid. In so small a cell its exchange with itself and the size correction then make its level too deep, so that isn't settled. In our tests such acceptors came out 0.15 to 0.35 eV deeper than measured.", "As the Fermi level rises through the gap, the defect's charge seems to go from +2 to +1, then 0, then −1, then −2. (+2/+1) isn't settled, and came out 0.08 eV above the valence-band top and 2.66 eV below the conduction-band bottom. (+1/0) isn't settled, and came out 0.20 eV above the valence-band top and 2.53 eV below the conduction-band bottom. (0/−1) isn't settled, and came out 0.35 eV above the valence-band top and 2.39 eV below the conduction-band bottom. (−1/−2) lies 0.77 eV above the valence-band top and 1.97 eV below the conduction-band bottom.", "Counting from the valence-band top, the study from r²SCAN+rVV10's energies, in the same gap, has (+2/+1) at 0.10 eV; (+1/−1) at 0.19 eV; (−1/−2) at 0.62 eV.", "At a charge of −2, its 4 nearest Te (at first 2.46 Å away) move about 0.05 Å inwards. At a charge of −1, with one unpaired electron and 47% of the atoms' spin on two Te, its 4 nearest Te (at first 2.46 Å away) move about 0.05 Å inwards. At a charge of 0, with two unpaired electrons and 50% of the atoms' spin on three Te, its 4 nearest Te (at first 2.46 Å away) move about 0.05 Å inwards. At a charge of +1, with one unpaired electron and 56% of the atoms' spin on two Te, its 4 nearest Te (at first 2.46 Å away) move by up to 0.4 Å inwards, and two Te have formed a bond of 2.85 Å. At a charge of +2, one Te atom nearby moves 1.5 Å towards the site, and then has 2 Te at 2.82 Å and 1 Cd at 2.97 Å.", "At a charge of +1, 0 and −1 a carrier has a wide orbital, which in so small a cell gains up to 0.10 eV too much by exchange with itself, so it may be bound that much less.", "At a charge of 0 or above, the vacancy's holes can bond the anions around it in many ways. So further starting structures brought those anions together, or moved one towards the empty site. The most promising new structures, if any, were also relaxed in r²SCAN+rVV10, and count where it finds them clearly lower. A still lower one isn't ruled out. That near the valence-band top, and at so high a charge, (+2/+1) may not lie in the gap at all, given the error of the correction for the cell's size.", "HSE06 often makes so wide a gap too narrow, by a few tenths of an eV or, in the widest, by over 2 eV, so levels may lie further from one edge or both than is given, and one just inside the true gap may be missed."], "on_the_method": {"known_error": "This sort of defect wasn't checked systematically, but donors' levels deeper than 0.1 eV were 0.3 eV from measured ones on average, and anion vacancies' 0.5 eV."}}, "run_times": {"this_property": ["Our DFT code, r²SCAN single point, 2 runs (8 atoms): 7 s (75 k-points) and 13 s (200 k-points) on 4 vCPUs (AMD EPYC).", "Our DFT code, r²SCAN single point with band energies, 3 runs (8 atoms, 75 k-points): from 10 s (bands at 9 k-points) to 19 s (bands at 49 k-points) on 4 vCPUs (AMD EPYC), summing to 39 s.", "Our DFT code, HSE06 single point with band energies (8 atoms, 75 k-points, bands at 3 k-points): 84 s on 16 vCPUs (AMD EPYC).", "Our DFT code, r²SCAN single point with band energies (8 atoms, 5×5×5 k-mesh, bands at 4 k-points): 8 s on 4 vCPUs (AMD EPYC).", "Our DFT code, r²SCAN DFPT Γ-point phonons, permittivity and Born charges with their ground state (8 atoms, 75 k-points, further k-points of its own for the field's response): 38 s on 16 vCPUs (AMD EPYC).", "pydefect, finite-size charge corrections, 44 runs: 2 to 3 s each on 4 vCPUs, summing to 93 s.", "Its runs, timed or not, include those on the perfect crystal, and the semilocal search for the defect's structures."]}}